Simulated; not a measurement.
{"material": "amorphous As₂₇Te₇₃", "nominal_atomic_percent": {"As": 27.0, "Te": 73.0}, "how_its_cells_were_made": "A learned potential (a NEP) cooled 6 melts of about 100 atoms (starting temperature 1200 K) at 0.7 to 2.1 K/ps, under 0.3 GPa, and another, PET-MAD, annealed them. VASP, in r²SCAN+rVV10 without spin, then relaxed each glass's atoms and volume at 0 K. The melts were cooled under a load, which was chosen to bring six trial glasses near their measured densities. So fast a quench leaves more disorder than a real glass has, and the composition may really crystallise or unmix.", "cell": "Number 2 of 6. One cell's values scatter about the glass's.", "atoms_in_the_cell": {"As": 28, "Te": 75}, "structure": {"method": "A learned potential's quench, last relaxed in r²SCAN+rVV10 by our DFT code.", "cubic_cell_side_angstrom": 15.324, "positions_angstrom": {"As": [[12.92, 7.75, 4.23], [11.66, 10.71, 12.61], [4.47, 6.69, 3.11], [4.49, 9.56, 8.27], [6.17, 5.5, 0.13], [3.16, 3.07, 11.15], [8.03, 10.8, 13.28], [0.84, 6.19, 2.9], [14.2, 5.71, 8.69], [14.39, 1.62, 2.15], [10.13, 5.27, 10.64], [12.84, 5.25, 1.38], [10.85, 12.59, 4.03], [14.67, 10.1, 6.8], [0.51, 14.75, 14.34], [2.42, 14.28, 2.71], [10.59, 4.42, 8.35], [0.44, 12.85, 2.46], [5.62, 9.26, 10.46], [4.54, 4.9, 12.18], [11.3, 7.51, 10.38], [6.76, 3.87, 11.65], [2.32, 10.19, 9.3], [0.26, 12.49, 0.03], [8.78, 14.55, 6.64], [15.29, 10.75, 11.65], [2.17, 4.87, 9.76], [6.16, 5.67, 4.65]], "Te": [[7.61, 5.77, 9.98], [13.02, 10.26, 10.42], [5.66, 3.32, 8.2], [8.19, 5.4, 3.01], [2.8, 13.13, 11.15], [5.29, 7.83, 14.46], [0.05, 7.21, 12.86], [8.06, 4.7, 13.83], [9.3, 2.15, 8.68], [14.63, 13.21, 8.42], [1.27, 3.4, 7.78], [7.39, 12.55, 8.66], [14.34, 2.0, 12.03], [13.69, 14.41, 2.88], [6.33, 11.21, 0.56], [8.3, 13.19, 4.48], [10.87, 0.52, 10.39], [2.4, 9.51, 1.49], [1.38, 15.2, 5.03], [6.96, 2.11, 4.21], [13.0, 3.4, 8.3], [7.8, 13.6, 0.69], [3.35, 10.5, 4.78], [3.06, 14.66, 13.49], [10.83, 8.11, 13.33], [8.06, 8.19, 12.96], [2.84, 11.8, 15.28], [5.7, 11.34, 12.17], [12.8, 14.79, 6.82], [4.31, 3.84, 14.56], [10.86, 12.94, 7.7], [14.98, 13.41, 11.85], [5.36, 11.58, 6.82], [9.31, 9.17, 9.28], [14.77, 9.59, 4.23], [6.33, 0.54, 0.07], [9.59, 11.37, 11.07], [11.94, 4.97, 14.27], [5.91, 0.1, 5.8], [10.23, 0.27, 2.85], [10.33, 1.13, 5.53], [12.72, 14.2, 0.05], [12.25, 13.71, 12.5], [5.06, 1.75, 2.26], [4.32, 5.7, 8.48], [2.6, 7.33, 15.12], [13.49, 5.73, 11.27], [10.96, 10.76, 5.98], [1.23, 11.96, 6.69], [1.91, 0.87, 1.02], [3.21, 8.46, 11.13], [0.46, 0.59, 8.58], [9.37, 1.0, 12.64], [9.36, 8.85, 2.33], [9.36, 7.5, 6.41], [12.38, 7.38, 7.81], [2.83, 4.65, 3.63], [3.09, 7.77, 5.13], [11.77, 2.54, 2.42], [0.92, 8.35, 8.05], [7.36, 14.4, 12.31], [14.63, 9.66, 13.96], [10.63, 11.26, 1.78], [3.74, 1.83, 6.72], [6.48, 14.94, 9.72], [12.96, 7.86, 1.57], [9.55, 4.91, 5.41], [6.68, 8.02, 5.77], [12.85, 2.22, 14.37], [0.16, 2.29, 4.47], [14.38, 5.61, 4.76], [0.04, 4.48, 1.04], [3.15, 15.05, 9.04], [6.82, 9.81, 2.98], [1.28, 3.41, 13.0]]}}, "density": {"method": "The volume that VASP's r²SCAN+rVV10 gave after the learned potential's quench.", "known_error": "It was about 4% under the measured density in 32 chalcogenide glasses and films.", "g_per_cm3": 5.38}, "thermal_conductivity": {"method": "Calculated by the harmonic theory of Allen and Feldman, in r²SCAN+rVV10 without spin, by our plane-wave PAW DFT code. That relaxed the cell's atoms again at its volume, to 0.003 eV/Å, and found its force constants by perturbation theory, at 300 eV and Γ. They were interpolated to 4×4×4 wavevectors, with the long-ranged forces of the Born charges. A mode's diffusivity sums its couplings to the others by the heat flux, and we gave that sum's delta function a Gaussian's standard deviation of 0.27 meV, which is four spacings of the lower half of the modes. The modes have Bose–Einstein statistics, and the structure is frozen at every temperature. Anharmonicity, the long free paths of sound waves, any electrons' heat and a film's interfaces are left out.", "known_error": "It usually reads low, and it failed its check on changes. For about 35 chalcogenide glasses and films at room temperature, it gave a median of about 0.75 of the measured value, and 0.6 to 1.15 for eight in ten. Most bulk selenides read about 0.7, as did Ge₂Sb₂Te₅, the best-measured film, while one laboratory's films and two Te-rich glasses mostly read high. It followed the changes among bulk Ge–Ga–Se glasses, but among like tellurides it did worse than assuming none. Other temperatures are unchecked, and many such glasses soften or crystallise below 600 K.", "at_300_k_w_per_m_k": 0.123, "along_x_y_and_z_at_300_k_w_per_m_k": [0.136, 0.12, 0.113], "by_temperature_w_per_m_k": {"100 K": 0.116, "150 K": 0.12, "200 K": 0.122, "250 K": 0.122, "300 K": 0.123, "400 K": 0.123, "500 K": 0.123, "600 K": 0.123}}, "dielectric_response": {"method": "Perturbation theory in r²SCAN+rVV10 by our DFT code, on one shifted k-point, with the ions' part from the harmonic modes at Γ. One soft mode can dominate that part in a cell.", "known_error": "These weren't checked against measurements, and defect levels in a quenched cell's gap can inflate them. In 99 chalcogenide cells the electronic constant was a median 6% above that of a method in VASP, and the static one 9%. In this cell, the program warned that the k-points may be too few for this response.", "electronic_dielectric_constant": 16.9, "static_dielectric_constant": 34.0, "mean_born_charges_e": {"As": 1.26, "Te": -0.47}}, "notes_on_the_results": {"remarks": ["1 of the 6 melts showed Bragg peaks at first, and ended amorphous only when cooled again, faster."]}, "run_times": ["r²SCAN+rVV10 relaxation, perturbation theory with a field and Allen–Feldman sums in our DFT code (103 atoms): 3,957 s on 16 vCPUs (AMD EPYC)."]}